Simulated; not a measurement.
{"formula": "Ca2Ni4Ge3P", "space_group": "P-4m2", "property": "orbital make-up of the electronic states", "method": {"name": "r²SCAN, with Löwdin's projections of the states", "program": "our DFT code", "known_error": "In our tests on 61 crystals, our DFT code and VASP agreed within 0.05 eV on a centre and 1 point on a share nine times in ten, but another choice of orbitals often changes a share by 10 to 60% of itself, and typically moves a centre by 0.1 eV, or by 0.3 for an early metal's d and 0.7 for a metal's p."}, "notes": ["Our DFT code projects the states on free atoms' orbitals, made orthogonal by Löwdin's method, and our own script averages over energy, so counts and shares are approximate.", "A shell's centre is the mean energy of the middle 80% of its filled states, over all its element's atoms, and its marks are the means around their 10% and 90% points. Its count includes its share of the bonds, so a formally empty shell has one too.", "Energies are from the Fermi level, and states are counted down to −12 eV, or −17 for Ge 4s, Ge 4p and P 3p. A shell may have gaps between its marks, so its centre is a mean and needn't be a level. Weight in a distant band can pull a mark far out, and the centre too.", "Densities of states are of both spins, and are converged to about 5%, except beside narrow peaks and in dips. Those at the Fermi level are averaged over about 0.1 eV, so beside a steep edge they take in its tail.", "The rest of the states lies in shells that aren't named, such as most elements' outer s, or in no orbital, as between the atoms. Most metals' empty p shells aren't projected on, so their neighbours' counts and shares take in part of that weight.", "The empty d shell of Ca is projected on for the shares, and not for the counts.", "The d shell of Ca is wide enough to take in part of the neighbours' states, so its weight at the Fermi level can be too high."], "structure": {"cell": {"a": 4.07, "c": 9.518}, "sites": [["Ca", "2g", 0, 0.5, 0.2544], ["Ni", "1a", 0, 0, 0], ["Ni", "1b", 0.5, 0.5, 0], ["Ni", "2g", 0, 0.5, 0.6174], ["Ge", "1c", 0.5, 0.5, 0.5], ["Ge", "2g", 0, 0.5, 0.8723], ["P", "1d", 0, 0, 0.5]], "relaxed_in": "r²SCAN", "starting_structure": "a calculated one from the Alexandria database"}, "values": {"filled_shells": {"Ni 3d": {"electrons_per_atom": 8.9, "centre_eV": -2.2, "lower_mark_eV": -3.7, "upper_mark_eV": -1.0}, "Ge 4s": {"electrons_per_atom": 1.6, "centre_eV": -9.05, "lower_mark_eV": -10.6, "upper_mark_eV": -4.3}, "Ge 4p": {"electrons_per_atom": 3.3, "centre_eV": -3.33, "lower_mark_eV": -5.9, "upper_mark_eV": -0.7}, "P 3p": {"electrons_per_atom": 3.9, "centre_eV": -4.34, "lower_mark_eV": -7.5, "upper_mark_eV": -1.1}}, "states_at_the_fermi_level_per_eV_per_atom": 0.51, "mean_states_per_eV_per_atom_in_ranges_from_the_fermi_level": {"−1.5 to 0 eV": 0.68, "−0.3 to 0 eV": 0.52, "0 to 0.3 eV": 0.5, "0 to 1.5 eV": 0.39}, "shares_at_the_fermi_level_percent": {"Ni 3d": 46, "Ge 4p": 26, "Ca 3d": 13, "P 3p": 5, "Ge 4s": 3, "the rest": 8}, "states_at_the_fermi_level_per_eV_per_atom_of_its_element": {"Ca 3d": 0.32, "Ni 3d": 0.58, "Ge 4s": 0.052, "Ge 4p": 0.44, "P 3p": 0.24}}, "ground_state": {"method": "r²SCAN", "program": "our DFT code", "energy_above_hull_meV_per_atom": 67, "magnetic_order": "none"}, "notes_on_the_results": {"notes": ["Within 1.5 eV of the Fermi level the density of states, per eV and atom and averaged over about 0.1 eV, is highest (1.39) at the lower end of that range. Within 1.5 eV of the Fermi level it is lowest (0.27) at +1.25 eV."]}, "run_times": {"this_property": ["Our DFT code, r²SCAN single point with density of states, 2 runs (10 atoms, 324 k-points, 1,792-point k-mesh for the density of states): 38 to 46 s each on 16 vCPUs (Intel Xeon).", "Of these, the runs added for the analysis of the shells (methods run: r²SCAN) used 12 vCPU-minutes.", "Of these, the runs added for the analysis of the Fermi level (methods run: r²SCAN) used 10 vCPU-minutes.", "A calculation may also rest on runs that weren't added for it."]}}